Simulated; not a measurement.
{"formula": "MnPd4Au4", "space_group": "I4/mmm", "property": "Mössbauer parameters", "of": {"nucleus": "197Au"}, "method": {"name": "r²SCAN", "program": "dft", "known_error": "Those of linear gold(I) were 11 to 38% too small, and those of square-planar gold(III) up to 1.9 mm/s off, most of all where the measured one is near zero. These runs use the DFT code's usual PAW data, as the ground state did."}, "notes": ["The hyperfine field rests on the calculated magnetic order, leaves out its orbital and dipolar parts, which can be as large, and isn't given as a value. It has hardly been tested at this nucleus, and may be several times off.", "Spin–orbit coupling is left out, which can move the gradients at and beside Au. In our tests it moved some heavy elements' by next to nothing, and Bi's in Bi₂Se₃ by over half.", "The gradients are those of the magnetic state, whose order, uneven filling of the orbitals or slight distortion can give a site a gradient or an asymmetry that the structure's symmetry forbids.", "The remaining notes are on the crystal's structure and ground state.", "r²SCAN can give a metal moments that are too large, or that the real one lacks, and can choose the wrong order."], "structure": {"cell": {"a": 8.438, "c": 4.049}, "sites": [["Mn", "2a", 0, 0, 0], ["Pd", "8i", 0.3322, 0, 0], ["Au", "8h", 0.3339, 0.3339, 0]], "relaxed_in": "r²SCAN", "starting_structure": "a calculated one from the Alexandria database"}, "values": {"sites": {"Au": {"isomer_shift_mm_per_s": null, "quadrupole_splitting_mm_per_s": -0.79, "Vzz_1e21_V_per_m2": -7.29, "asymmetry": 0.34, "Vzz_axis": "at right angles to c", "contact_hyperfine_field_T": null}}}, "ground_state": {"method": "r²SCAN", "program": "dft", "energy_above_hull_meV_per_atom": 14, "magnetic_order": "ferromagnetic"}, "notes_on_the_results": {"notes": ["The parameters are for atoms at rest. Velocities are for the γ ray of 77.3 keV. The splitting has the sign of eQVzz, for the ground level's tabulated quadrupole moment Q of +547 mb (Stone, IAEA, INDC(NDS)-0833, 2021).", "At Au the isomer shift comes out as +1.04 mm/s.", "At Au the calculation gives a contact hyperfine field of −61.6 T, counted as positive along the crystal's net spin moment.", "By Löwdin's projections in the DFT code, Au's d orbitals hold 9.73 electrons, and dxy + dx²−y² − (dxz + dyz)/2 − dz² is 0.00, with z along the axis of Vzz. These counts move charge from anions to cations, so they compare only between sites with like neighbours, and to about 0.03 electron. A positive imbalance makes Vzz more positive, but uneven p orbitals, which aren't counted, often outweigh it.", "The isomer shift is against a source in Pt, from the density at the nucleus by a straight line that is fitted to the measured shifts of 12 sites. It misses those by nearly a fifth of their range, so the shift isn't given as a value.", "The remaining notes are on the crystal's structure and ground state.", "Another structure of this formula, one from Alexandria in space group I4/mmm too but with its atoms arranged differently, lies 10 meV per atom below the crystal."]}, "run_times": {"this_property": ["r²SCAN single point with electric field gradients (9 atoms, 2,880 k-points, spin-polarised): 1.9 min on 16 vCPUs (Intel Xeon).", "r²SCAN single point with electric field gradients on a coarser k-mesh as a check (9 atoms, 1,296 k-points, spin-polarised): 2.0 min on 4 vCPUs (Intel Xeon).", "r²SCAN single point (9 atoms, 768 k-points, spin-polarised): 30 s on 16 vCPUs (AMD EPYC).", "Together these used 47 vCPU-minutes."]}}